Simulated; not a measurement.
{"subject": "A step of wet etching: the Si–O bond of Si(OH)F₂–OSi(OH)₃, attacked in water by OH⁻, with 3 further water molecules", "context": "The cluster is a free molecule that stands for one site of SiO₂, with no lattice to hold it. The etchant is met in TMAH, KOH and ammonia baths. Clusters and etchants are crossed systematically, so this needn't be a workable etch, and one step's rate isn't a film's etch rate.", "cluster_smiles": "O[Si](O)(O)[O:2][Si:1](O)(F)F", "etchant_smiles": "[OH-:3]", "numbered_atoms": "1 is the centre, 2 leaves it, and 3 or an atom like it attacks. Protons on N, O, S and halogens are free to move, so the names are of the starting forms.", "total_charge": -1, "method": {"search": "A learned potential (OrbMol-v2), with a correction for the solvent that we fitted to DFT, searched at random for the complexes, intermediates and saddles, with protons passing directly or by way of the other molecules. It kept only paths on which the named etchant breaks the named bond, though a water may bind the centre too, and which leave the cluster's other bonds whole. So an attack by another of the molecules, on another bond or on a capping group may be faster. Most of that search ran on a quicker network that we taught to copy the potential, which then refined the lowest. All structures are closed shells, so no path by way of radicals, or of the solid's own electrons and holes, was searched.", "structures_and_vibrations": "B3LYP-D4 in PySCF, in a C-PCM continuum of water with SMD's radii (but at least 2 Å for metals), then converged the lowest candidates, followed each saddle downhill to both its ends by relaxations in short steps, and gave the vibrations, by differences of its forces. Its basis is def2-SVP on H to F, and def2-TZVP on heavier atoms without the main groups' f functions, with diffuse functions on N, chalcogens and halogens. Every structure, vibration and energy here is from DFT or beyond. ", "energies": "Final energies are single points by PySCF, in the def2-TZVPD basis with density fitting, in SMD's continuum of water at 25 °C, with SMD18's radii for Br and I and at least 2 Å for each metal. Elements past Kr have def2's scalar-relativistic core potentials, and there is no other relativity, no spin–orbit coupling and no counterpoise correction. The second continuum is C-PCM, with 1.2 times the van der Waals radii (1.32 Å for H, and at least 2.4 Å for metals) and no surface tensions. The values in a vacuum are on the same structures. There most ions with two or more negative charges don't bind their last electrons, which only the basis holds in. CCSD(T) is a composite estimate of its basis limit in a vacuum, with ωB97M-V's solvation energy added: Hartree–Fock in quadruple zeta, MP2's correlation extrapolated from triple and quadruple zeta (both by PySCF), and Psi4's DLPNO-CCSD(T) less its local MP2 in triple zeta, with its normal cut-offs, but for a tight one on pairs and looser ones on triples. The bases are jun-cc-pV(n+d)Z for H, B to F and Al to Cl, cc-pwCVnZ for the d block, and aug-cc-pwCVnZ less its highest diffuse shell for the heavier p block, with core potentials from Cu on. The d block's outer cores and the heavier p block's d shells are correlated, and other cores are frozen. On 14 small reactions of ours, the local approximation was 0.014 eV (0.6% of their mean size) from canonical CCSD(T) on average, and at most 0.04 eV (3%), and bound every complex a little too weakly.", "charges_and_bond_orders": "Charges, Wiberg's bond orders (both in intrinsic atomic orbitals) and frontier levels are ωB97M-V's in SMD. Atoms are numbered by their lines in that point's own structure, and angles are in degrees.", "free_energies": "A free energy adds to each method's energy the zero-point and thermal terms of a rigid rotor and harmonic oscillator, with Grimme's free-rotor entropy for soft modes, at 1 mol/L. Each state is the lowest arrangement that was found for it, with no symmetry number or entropy of conformers, so values are for one bond. Changes of conformer and of hydrogen bonds, the moves of protons away from an intermediate's centre or within the reactants' and products' complexes, and a metal's uptake of water are all taken to be fast.", "barriers_and_rates": "The barrier is the largest rise in free energy along the path, from the separate reactants, their complex, or any intermediate that is reached before that rise's top. B3LYP-D4, with estimated thermal terms, judges which minima off the path are so reached. But where such a minimum seemed deep enough to raise the barrier, and its way in lay within about 30 kJ/mol of that top, ωB97M-V at 25 °C settles it for all methods. Every method's barrier is along the path that is lowest by ωB97M-V, which needn't be its own lowest. Rates are Eyring's, with no tunnelling or recrossing. The continuum is that of pure water at 25 °C at every temperature, which is a rough stand-in for a hot or concentrated bath, and its own entropy is counted in the energy. Bringing molecules together costs a gas's entropy here, so a barrier from the separate reactants probably grows too fast with temperature, by roughly 15 kJ/mol in 100 K, and these rates give no reliable activation energy."}, "known_errors": "These calculations missed their check against measurements, in every method. On 31 measured rates of molecules in water, ωB97M-V's barriers are 13 kJ/mol (17%) off on average, which is over a hundredfold in rate. It orders 49 of 53 clearly different pairs of molecules' rates rightly, but its differences are about as far off as the measured ones are large. Against 19 etch rates of Si, Ge and their compounds, each taken as one site's barrier, it's 27 kJ/mol (30%) off, and orders only 16 of 21 clear pairs rightly, so it doesn't predict selectivities. Its 22 activation energies are 30 kJ/mol (51%) too low on average. No molecule tested an oxidation, fluoride's attack on Si, or any bond of Si or Ge but Si–O, and nothing tested HfO₂, ZrO₂, a low-k film or any III–V compound but AlN. For Si–O bonds, ωB97M-V's barriers are 13 kJ/mol (19%) too high on average for four methylsiloxanes with H₃O⁺ and OH⁻, but 30 (30%) too low against six etch rates of silica. Water's own path also runs in such a bath, so a barrier above water's doesn't mean that this etchant slows the step. In our own tests, three new searches in place of the one, with an earlier and less thorough way of following them up, moved 102 barriers by 4 kJ/mol (6%) on average, 13 of them by over 10, and by at most 26. Converging and vibrating the structures again in a triple-zeta basis on every atom moved 21 smaller cases' barriers by 1.2 kJ/mol (1.4%) on average, and by at most 4. The forces leave out the grid's response. Adding it, on a finer grid, moved 34 structures' free energies by 0.3 kJ/mol on average (0.4% of a typical barrier), and by at most 3.", "separate_reactants": {"about": "The zero of every level is the cluster alone at 1 mol/L, and the etchant together with its waters at 1 mol/L, each in the continuum.", "cluster": {"centre": "Si6", "centre's_charge": 2.1, "centre's_neighbours": [{"atoms": "Si6–O5", "group": "O(Si), which leaves", "length_ang": 1.592, "bond_order": 0.76, "charge": -1.03, "hydrogen_bonds_accepted": 0}, {"atoms": "Si6–O7", "group": "OH", "length_ang": 1.607, "bond_order": 0.8, "charge": -0.91, "hydrogen_bonds_accepted": 0, "angle_from_the_leaving_atom": 111}, {"atoms": "Si6–F8", "group": "F", "length_ang": 1.597, "bond_order": 0.64, "charge": -0.58, "hydrogen_bonds_accepted": 0, "angle_from_the_leaving_atom": 110}, {"atoms": "Si6–F9", "group": "F", "length_ang": 1.595, "bond_order": 0.65, "charge": -0.57, "hydrogen_bonds_accepted": 0, "angle_from_the_leaving_atom": 109}], "highest_filled_eV": -11.676, "lowest_empty_eV": 0.455}, "etchant_with_its_waters": {"molecules": "OH⁻ + 3 H₂O", "highest_filled_eV": -9.85}}, "mechanism": "associative: the centre takes a new group, and the bond breaks afterwards", "lowest_path_found": [{"point": "the reactants' complex", "molecules": "Si₂H₃O₅F₂⁻ + 4 H₂O", "free_energy_at_25_C_kJ_per_mol": {"ωB97M-V": -50.8, "PBE0-D3(BJ)": -53.5, "r²SCAN-D4": -57.5, "LC-ωPBE-D3(BJ)": -44.2, "ωB97M-V in C-PCM": -56.6}, "energy_without_thermal_terms_by_ωB97M-V_kJ_per_mol": -139.3, "centre": "Si6", "centre's_charge": 1.99, "centre's_neighbours": [{"atoms": "Si6–O5", "group": "O(Si), which leaves", "length_ang": 1.628, "bond_order": 0.7, "charge": -1.03, "hydrogen_bonds_accepted": 0}, {"atoms": "Si6–O7", "group": "O", "length_ang": 1.563, "bond_order": 1.03, "charge": -1.09, "hydrogen_bonds_accepted": 2, "angle_from_the_leaving_atom": 117}, {"atoms": "Si6–F8", "group": "F", "length_ang": 1.619, "bond_order": 0.61, "charge": -0.6, "hydrogen_bonds_accepted": 0, "angle_from_the_leaving_atom": 105}, {"atoms": "Si6–F9", "group": "F", "length_ang": 1.619, "bond_order": 0.6, "charge": -0.6, "hydrogen_bonds_accepted": 0, "angle_from_the_leaving_atom": 105}]}, {"point": "saddle 1", "what": "Between the two ends of its descents, Si6–O10 forms and H18 moves from O10 to O3.", "unstable_mode_per_cm": "147i", "that_mode_mostly_changes": ["Si6–O10"], "free_energy_at_25_C_kJ_per_mol": {"ωB97M-V": -13.8, "PBE0-D3(BJ)": -10.5, "r²SCAN-D4": -18.4, "LC-ωPBE-D3(BJ)": -5.4, "ωB97M-V in C-PCM": -18.2}, "energy_without_thermal_terms_by_ωB97M-V_kJ_per_mol": -104.9, "centre": "Si6", "centre's_charge": 1.99, "centre's_neighbours": [{"atoms": "Si6–O5", "group": "O(Si), which leaves", "length_ang": 1.623, "bond_order": 0.74, "charge": -1.03, "hydrogen_bonds_accepted": 0}, {"atoms": "Si6–O7", "group": "OH", "length_ang": 1.629, "bond_order": 0.77, "charge": -0.92, "hydrogen_bonds_accepted": 1, "angle_from_the_leaving_atom": 121}, {"atoms": "Si6–F8", "group": "F", "length_ang": 1.65, "bond_order": 0.56, "charge": -0.62, "hydrogen_bonds_accepted": 0, "angle_from_the_leaving_atom": 98}, {"atoms": "Si6–F9", "group": "F", "length_ang": 1.62, "bond_order": 0.61, "charge": -0.59, "hydrogen_bonds_accepted": 0, "angle_from_the_leaving_atom": 116}, {"atoms": "Si6–O10", "group": "OH₂", "length_ang": 2.196, "bond_order": 0.25, "charge": -0.75, "hydrogen_bonds_accepted": 0, "angle_from_the_leaving_atom": 86}], "other_changing_bonds": [{"atoms": "O3–H18", "length_ang": 1.566, "bond_order": 0.17}, {"atoms": "O10–H18", "length_ang": 1.023, "bond_order": 0.67}]}, {"point": "intermediate 1", "what": "an adduct", "molecules": "Si₂H₅O₆F₂⁻ + 3 H₂O", "free_energy_at_25_C_kJ_per_mol": {"ωB97M-V": -70.6, "PBE0-D3(BJ)": -61.6, "r²SCAN-D4": -68.4, "LC-ωPBE-D3(BJ)": -62.3, "ωB97M-V in C-PCM": -74.1}, "energy_without_thermal_terms_by_ωB97M-V_kJ_per_mol": -163.9, "centre": "Si6", "centre's_charge": 1.95, "centre's_neighbours": [{"atoms": "Si6–O5", "group": "O(Si), which leaves", "length_ang": 1.653, "bond_order": 0.67, "charge": -1.03, "hydrogen_bonds_accepted": 0}, {"atoms": "Si6–O7", "group": "OH", "length_ang": 1.681, "bond_order": 0.68, "charge": -0.89, "hydrogen_bonds_accepted": 1, "angle_from_the_leaving_atom": 118}, {"atoms": "Si6–F8", "group": "F", "length_ang": 1.74, "bond_order": 0.46, "charge": -0.63, "hydrogen_bonds_accepted": 1, "angle_from_the_leaving_atom": 92}, {"atoms": "Si6–F9", "group": "F", "length_ang": 1.745, "bond_order": 0.46, "charge": -0.63, "hydrogen_bonds_accepted": 1, "angle_from_the_leaving_atom": 91}, {"atoms": "Si6–O11", "group": "OH", "length_ang": 1.667, "bond_order": 0.72, "charge": -0.92, "hydrogen_bonds_accepted": 0, "angle_from_the_leaving_atom": 118}]}, {"point": "saddle 2", "what": "Between the two ends of its descents, Si6–O5 breaks.", "unstable_mode_per_cm": "71i", "that_mode_mostly_changes": ["O5–Si6"], "free_energy_at_25_C_kJ_per_mol": {"ωB97M-V": -10.7, "PBE0-D3(BJ)": -8.6, "r²SCAN-D4": -16.6, "LC-ωPBE-D3(BJ)": -3.0, "ωB97M-V in C-PCM": -17.5}, "energy_without_thermal_terms_by_ωB97M-V_kJ_per_mol": -89.9, "centre": "Si6", "centre's_charge": 2.01, "centre's_neighbours": [{"atoms": "Si6–O5", "group": "O(Si), which leaves", "length_ang": 2.601, "bond_order": 0.13, "charge": -1.05, "hydrogen_bonds_accepted": 2}, {"atoms": "Si6–O7", "group": "OH", "length_ang": 1.613, "bond_order": 0.8, "charge": -0.93, "hydrogen_bonds_accepted": 0, "angle_from_the_leaving_atom": 81}, {"atoms": "Si6–F8", "group": "F", "length_ang": 1.609, "bond_order": 0.61, "charge": -0.58, "hydrogen_bonds_accepted": 0, "angle_from_the_leaving_atom": 77}, {"atoms": "Si6–F9", "group": "F", "length_ang": 1.627, "bond_order": 0.59, "charge": -0.61, "hydrogen_bonds_accepted": 0, "angle_from_the_leaving_atom": 175}, {"atoms": "Si6–O10", "group": "OH", "length_ang": 1.614, "bond_order": 0.8, "charge": -0.93, "hydrogen_bonds_accepted": 0, "angle_from_the_leaving_atom": 83}]}, {"point": "the products' complex", "molecules": "SiH₃O₃F₂⁻ + SiH₄O₄ + 2 H₂O", "free_energy_at_25_C_kJ_per_mol": {"ωB97M-V": -60.3, "PBE0-D3(BJ)": -54.4, "r²SCAN-D4": -60.9, "LC-ωPBE-D3(BJ)": -54.0, "ωB97M-V in C-PCM": -63.8}, "energy_without_thermal_terms_by_ωB97M-V_kJ_per_mol": -151.6, "centre": "Si6", "centre's_charge": 1.94, "centre's_neighbours": [{"atoms": "Si6–O5", "group": "OH(Si), which leaves", "length_ang": 4.759, "bond_order": 0, "charge": -0.95, "hydrogen_bonds_accepted": 0}, {"atoms": "Si6–O7", "group": "OH", "length_ang": 1.67, "bond_order": 0.71, "charge": -0.92, "hydrogen_bonds_accepted": 0}, {"atoms": "Si6–F8", "group": "F", "length_ang": 1.76, "bond_order": 0.44, "charge": -0.63, "hydrogen_bonds_accepted": 1}, {"atoms": "Si6–F9", "group": "F", "length_ang": 1.702, "bond_order": 0.49, "charge": -0.66, "hydrogen_bonds_accepted": 0}, {"atoms": "Si6–O10", "group": "OH", "length_ang": 1.69, "bond_order": 0.66, "charge": -0.88, "hydrogen_bonds_accepted": 1}, {"atoms": "Si6–O11", "group": "OH", "length_ang": 1.67, "bond_order": 0.69, "charge": -0.9, "hydrogen_bonds_accepted": 1}]}], "barrier": {"at_25_C_kJ_per_mol": {"ωB97M-V": 59.9, "PBE0-D3(BJ)": 53.0, "r²SCAN-D4": 51.8, "LC-ωPBE-D3(BJ)": 59.3, "ωB97M-V in C-PCM": 56.6}, "range_over_the_methods_kJ_per_mol": 8.1, "that_range_as_percent_of_ωB97M-V's_barrier": 14, "by_ωB97M-V_it_runs": "from intermediate 1 to saddle 2", "its_parts_by_ωB97M-V_kJ_per_mol": {"energy_in_a_vacuum": 57.9, "the_continuum": 16.2, "zero_point_energy": -10.2, "thermal_enthalpy": 1.0, "minus_T_times_entropy": -5.0}, "the_same_rise_by_the_structures'_B3LYP-D4_kJ_per_mol": 51.8}, "rates": [{"celsius": 25, "barrier_by_ωB97M-V_kJ_per_mol": 59.9, "log10_of_the_rate_per_second_with_1_mol_per_L_of_etchant": {"ωB97M-V": 2.3, "PBE0-D3(BJ)": 3.5, "r²SCAN-D4": 3.7, "LC-ωPBE-D3(BJ)": 2.4, "ωB97M-V in C-PCM": 2.9}, "log10_of_the_dilute_rate_constant_from_the_separate_reactants_by_ωB97M-V_L_per_mol_s": "so high that the reactants' meeting would limit it"}, {"celsius": 80, "barrier_by_ωB97M-V_kJ_per_mol": 59.3, "log10_of_the_rate_per_second_with_1_mol_per_L_of_etchant": {"ωB97M-V": 4.1, "PBE0-D3(BJ)": 5.1, "r²SCAN-D4": 5.3, "LC-ωPBE-D3(BJ)": 4.2, "ωB97M-V in C-PCM": 4.6}}], "net_reaction": {"about": "That bond's reaction with the neutral reagent, between separate molecules in the continuum with no explicit water, each at 1 mol/L but for water, which is pure. Against eight measured equilibria, ωB97M-V's net reactions are 28 kJ/mol (109%) too favourable for the four in which HF replaces a borate's OH, and 6 (47%) off on average for the rest.", "smiles": "O + O[Si](O)(O)O[Si](O)(F)F >> O[Si](O)(F)F + O[Si](O)(O)O", "free_energy_at_25_C_kJ_per_mol": {"ωB97M-V": -2.6, "PBE0-D3(BJ)": -2.1, "r²SCAN-D4": -2.9, "LC-ωPBE-D3(BJ)": -0.9, "CCSD(T)": -0.2, "ωB97M-V in C-PCM": -1.6}, "energy_without_thermal_terms_by_ωB97M-V_kJ_per_mol": 17.3}, "other_saddles_or_held_points": {"about": "These are the structures' own B3LYP-D4 energies, with no thermal terms, above the reactants' complex. None is on the paths above.", "list": [{"between": ["the reactants' complex", "an adduct"], "is_a_saddle": true, "energy_kJ_per_mol": 45.4, "changing_bonds_ang": ["Si–O 2.19"]}, {"between": ["intermediate 1", "an adduct"], "is_a_saddle": true, "energy_kJ_per_mol": 48.6, "changing_bonds_ang": ["O–H 1.31", "O–H 1.14"]}, {"between": ["intermediate 1", "an adduct"], "is_a_saddle": true, "energy_kJ_per_mol": 79.6, "changing_bonds_ang": ["O–H 1.18", "O–H 1.25"]}]}, "starts_in_the_search": 10463, "series": ["Si–OSi(OH)₃, with OH or F on the centre, in which what changes is the number of F groups on the centre", "M(OH)F₂–OM(OH)₃, in which what changes is the element M", "Si(OH)F₂–OSi(OH)₃ with each etchant"], "structures_ang": {"the separate cluster": ["O -1.873 1.685 -0.777", "Si -0.954 0.345 -0.823", "O -0.607 0.201 -2.406", "O -1.655 -0.974 -0.166", "O 0.406 0.544 0.062", "Si 1.476 0.082 1.145", "O 1.828 -1.475 0.961", "F 0.938 0.383 2.619", "F 2.775 0.997 1.005", "H -2.226 1.993 0.071", "H -0.064 -0.541 -2.711", "H -2.493 -1.302 -0.526", "H 2.450 -1.937 1.546"], "the reactants' complex": ["O 0.980 -1.561 -0.520", "Si -0.617 -1.904 -0.506", "O -0.902 -3.514 -0.437", "O -1.328 -1.446 -1.894", "O -1.293 -1.171 0.794", "Si -1.723 0.273 1.411", "O -1.312 1.544 0.598", "F -3.318 0.164 1.665", "F -1.150 0.266 2.925", "O -1.113 1.223 -2.081", "O 2.106 -0.315 1.530", "O 1.692 0.896 -1.899", "O 1.264 2.093 0.587", "H 1.394 -1.159 0.298", "H -0.471 -4.033 0.258", "H -1.315 -0.462 -2.069", "H -0.136 1.229 -2.186", "H -1.241 1.415 -1.112", "H 1.857 0.617 1.306", "H 1.693 -0.491 2.389", "H 1.677 1.423 -1.069", "H 1.539 -0.017 -1.585", "H 1.453 2.960 0.975", "H 0.265 1.970 0.622"], "saddle 1": ["O -2.632 0.684 0.301", "Si -1.769 0.208 -1.019", "O -1.040 -1.202 -0.898", "O -2.896 0.330 -2.219", "O -0.614 1.378 -1.302", "Si 0.926 1.710 -0.912", "O 1.503 1.341 0.566", "F 0.761 3.328 -0.638", "F 1.948 1.903 -2.154", "O 1.345 -0.392 -1.392", "O 2.258 -1.047 1.533", "O -0.776 0.681 2.369", "O -0.312 -1.924 1.504", "H -2.084 0.758 1.118", "H 1.543 -0.497 -2.336", "H -2.662 -0.045 -3.081", "H 1.820 0.427 0.797", "H 0.452 -0.867 -1.238", "H 1.375 -1.496 1.542", "H 2.804 -1.578 0.935", "H -0.621 -0.284 2.255", "H -0.001 1.088 1.938", "H -0.646 -1.724 0.569", "H -0.681 -2.780 1.764"], "intermediate 1": ["O -0.230 -1.748 -1.245", "Si -0.174 -0.158 -1.648", "O -1.405 0.157 -2.671", "O 1.201 0.211 -2.463", "O -0.267 0.759 -0.315", "Si -0.389 0.837 1.332", "O -0.070 -0.555 2.219", "F -2.081 0.430 1.286", "F 1.303 1.234 1.475", "O 2.981 0.093 -0.331", "O -0.808 2.292 2.027", "O -3.551 0.485 -1.024", "O 1.645 -2.199 0.711", "H 0.432 -2.041 -0.569", "H -2.274 0.266 -2.207", "H 1.993 0.224 -1.878", "H -0.859 -1.087 2.393", "H 3.908 0.370 -0.279", "H -0.046 2.849 2.241", "H 2.305 -1.552 0.384", "H -4.162 -0.267 -0.995", "H 2.500 0.623 0.341", "H -3.081 0.465 -0.162", "H 1.128 -1.690 1.375"], "saddle 2": ["O 0.907 -0.302 -2.345", "Si 0.851 0.778 -1.112", "O 2.432 0.991 -0.626", "O 0.288 2.180 -1.797", "O 0.050 0.344 0.187", "Si 1.026 -1.072 2.139", "O -0.080 -0.233 2.961", "F 0.426 -2.181 1.138", "F 1.558 -2.059 3.317", "O 2.422 -0.421 1.658", "O -1.532 -1.386 -2.886", "O -1.201 1.924 1.782", "O -2.128 -1.095 -0.242", "H 0.040 -0.689 -2.632", "H 3.144 1.022 -1.282", "H 0.053 2.899 -1.191", "H -0.537 0.559 2.578", "H 2.486 0.126 0.836", "H -2.114 -0.803 -3.397", "H -1.860 -1.327 -1.951", "H -0.768 1.417 1.023", "H -2.155 1.824 1.647", "H -1.297 -0.568 -0.039", "H -2.013 -1.931 0.233"], "the products' complex": ["O 2.308 0.652 0.502", "Si 1.944 0.605 -1.088", "O 1.199 -0.824 -1.434", "O 3.310 0.740 -1.981", "O 1.055 1.873 -1.589", "Si -1.079 -0.829 1.696", "O -1.680 -2.191 2.453", "F -0.126 -1.847 0.620", "F -1.949 0.154 2.778", "O 0.382 -0.136 2.188", "O -1.881 -0.137 0.406", "O -1.168 2.435 -0.190", "O -1.469 -0.751 -2.261", "H 1.617 0.352 1.152", "H 0.801 -1.305 -0.671", "H -0.490 -0.787 -2.199", "H -1.350 -3.021 2.079", "H -1.732 -1.633 -2.563", "H -1.717 -0.491 -0.499", "H 0.266 0.550 2.862", "H 3.968 0.032 -1.918", "H -0.962 2.909 0.629", "H 0.236 2.106 -1.071", "H -1.486 1.544 0.099"]}, "run_times": ["search by a learned potential (OrbMol-v2) plus a model of solvation (24 atoms): 699 s on 32 vCPUs (AMD EPYC).", "convergence of saddles, with the descents to their ends, by B3LYP-D4 in C-PCM water, in PySCF, 6 runs (24 atoms): 357 to 1,203 s each on 8 vCPUs (AMD EPYC, Intel Xeon).", "relaxation of the lowest candidates by B3LYP-D4 in C-PCM water, in PySCF, 3 runs (24 atoms): 341 to 346 s each on 8 vCPUs (AMD EPYC).", "vibrations by B3LYP-D4 in C-PCM water, in PySCF, 6 runs (13 to 24 atoms): 144 to 994 s each on 16 vCPUs (AMD EPYC, Intel Xeon).", "search by a learned potential (OrbMol-v2) plus a model of solvation, 2 runs (11 to 13 atoms): 153 to 298 s each on 16 vCPUs (AMD EPYC).", "relaxation of the lowest candidates by B3LYP-D4 in C-PCM water, in PySCF, 5 runs (3 to 13 atoms): 17 to 459 s each on 4 vCPUs (AMD EPYC).", "vibrations by B3LYP-D4 in C-PCM water, in PySCF, 4 runs (3 to 11 atoms): 7 to 101 s each on 4 vCPUs (AMD EPYC).", "search by a learned potential (OrbMol-v2) plus a model of solvation, 3 runs (3 to 9 atoms): 10 to 208 s each on 4 vCPUs (AMD EPYC).", "def2-TZVPD single points in PySCF, in four functionals in SMD water, and in ωB97M-V also in C-PCM and a vacuum, 10 runs (3 to 24 atoms): 18 to 1,215 s each on 4 vCPUs (AMD EPYC, Intel Xeon)."]}